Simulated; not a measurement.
{"formula": "Pd9Cu2Sn", "space_group": "P4/mmm", "property": "electric field gradients and quadrupole couplings", "method": {"name": "r²SCAN", "program": "dft", "known_error": "In our tests on 74 crystals, 83 quadrupole couplings of various elements lay typically 10% from the measured ones, and within 25% four times in five, though small ones can be far off."}, "notes": ["Spin–orbit coupling is left out, which can move the gradients at and beside Sn. In our tests it moved some heavy elements' by next to nothing, and Bi's in Bi₂Se₃ by over half."], "caution": "Some of these results are doubtful; see the notes after them.", "structure": {"cell": {"a": 3.949, "c": 11.365}, "sites": [["Pd", "1a", 0, 0, 0], ["Pd", "2e", 0, 0.5, 0.5], ["Pd", "2g", 0, 0, 0.3385], ["Pd", "4i", 0, 0.5, 0.1755], ["Cu", "2h", 0.5, 0.5, 0.339], ["Sn", "1c", 0.5, 0.5, 0]], "relaxed_in": "r²SCAN", "starting_structure": "a calculated one from the Alexandria database"}, "values": {"sites": null}, "ground_state": {"method": "r²SCAN", "program": "dft", "energy_above_hull_meV_per_atom": 31, "magnetic_order": "none"}, "notes_on_the_results": {"notes": ["The gradients are for atoms at rest. Vzz is the tensor's principal value of largest size, in 10²¹ V/m², and η its asymmetry. C_Q is the size of eQVzz/h, for ⁶³Cu, which has spin 3/2 and Q = −220 mb (Stone, IAEA, INDC(NDS)-0833, 2021). A site's number counts its element's sites in the structure's order. None is given as a value, since a gradient at Cu didn't settle.", "The gradient at Cu didn't settle, since its Vzz of about −0.08 changes by 0.05 on a coarser mesh of k-points.", "Vzz at other sites: Pd1 −6.45, Pd2 −2.36, Pd3 +2.04, Pd4 −3.49, Sn −2.00.", "At another element's site that isn't called unsure, a coarser mesh of k-points may change the gradient by up to a quarter, or by 0.04 × 10²¹ V/m² where it is small."]}, "run_times": {"this_property": ["r²SCAN single point with electric field gradients (12 atoms, 1,024 k-points): 14 s on 16 vCPUs (Intel Xeon).", "r²SCAN single point with electric field gradients (12 atoms, 486 k-points): 42 s on 4 vCPUs (Intel Xeon).", "Together these used 6.5 vCPU-minutes."]}}